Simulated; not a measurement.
{"material": "amorphous SiO₂/largely crystalline HfO₂ with an oxide layer of 50% Mo and 50% Tm", "family": "dipole layers between amorphous silica and largely crystalline hafnia", "design": {"dopant": "Mo", "codopant": "Tm", "share": 50}, "added_cations_1e14_per_cm2": {"Mo": 3.63, "Tm": 3.63}, "method": "Learned potentials made this structure. NEP89 quenched the two films, and PET-MAD relaxed them, and then, with every mass set to 25 u, melted the middle of the stack at 5000 K, held it at 3200 K for 4.5 ps, cooled it to 1400 K in 9 ps and then to 100 K, and relaxed it. r²SCAN in our DFT code at 500 eV (PAW, Γ point, dipole correction) then relaxed it for up to 12 steps, towards 0.12 eV/Å. Atoms tagged 0 stayed where the potentials put them, and those tagged 2 moved as one body. The undoped stacks' and crystalline oxides' values were calculated beforehand in our DFT code, with the same PAW files. A threshold shift is the vacuum step of a blank, which is the same stack with a layer of HfO₂, less this stack's. The learned potential is poor for open 4f shells, so it melted Lu in place of Tm, and only the DFT relaxation tells the two apart. There Tm is trivalent, with its 4f electrons held in the core, so their levels are left out of the gap.", "check_against_measurements": "This method missed its check: for six elements, differences between mean shifts were 0.32 V off, where 0.25 was allowed and predicting no change gives 0.44. That supports a large change's direction, and not its size. The other quantities are unchecked. No measured shift was compared for Mo. No measured shift was compared for Tm.", "limits": "There is no silicon channel, gate metal or fixed charge, and the layer was put at the interface by hand. The potentials have no explicit long-range electrostatics. PET-MAD's energies favour large dipoles more than r²SCAN's do, so it probably exaggerates differences between layers. The slab's free faces can set its gap. The melt's height is fixed by an assumed volume for each oxide, which the added thickness mostly repeats.", "note": "This is one small glass. Its step scatters from glass to glass by 0.6 to 1.2 V, depending on the layer, so only the mean of many is a prediction. A state's shares are as our DFT code divides it among the atoms, and another division would give other shares.", "caution": "Some of these results are doubtful; see the notes after them.", "zero_of_the_shifts": "The blank only adds HfO₂ to HfO₂, which should shift nothing, yet its vacuum step lies 0.26 ± 0.05 V from that of the stack with no layer, for an unknown cause. So the zero of these shifts is unsure by about that much, and those from the blank were mostly more negative than the measured ones. This layer's mean shift is negative from the blank and positive from the stack with no layer, so the calculation doesn't show which way it moves a threshold.", "threshold_shift_of_all_cells_V": {"mean": -0.023, "standard_error": 0.073, "cells": 126, "mean_from_the_stack_with_no_layer": 0.239}, "r2SCAN": {"vacuum_step_hafnia_less_silica_eV": -1.451, "slab_gap_eV": 2.883, "highest_filled_state_shares": {"O": 0.94, "Si": 0.01, "Hf": 0.02, "Mo": 0.0, "Tm": 0.03}, "lowest_empty_state_shares": {"O": 0.38, "Si": 0.0, "Hf": 0.02, "Mo": 0.58, "Tm": 0.02}, "threshold_shift_V": -0.134, "largest_force_left_eV_per_angstrom": 0.077, "dopants": {"Mo": {"effective_coordination_number": 4.02, "oxygen_bond_angstrom": 1.788, "share_of_its_oxygens_on_Si": 0.06, "share_of_its_oxygens_on_Hf": 0.44}, "Tm": {"effective_coordination_number": 5.62, "oxygen_bond_angstrom": 2.232, "share_of_its_oxygens_on_Si": 0.38, "share_of_its_oxygens_on_Hf": 0.25}}, "Si_O_Si_bridges": 45, "oxygens_on_one_Si": 6, "O_O_bonds": 0}, "structure_from_the_learned_potentials": {"cell_angstrom": [10.5, 10.5, 30.0], "elements": "O O Si O O O O Si O O O Si O O O Si O Si Si O O O O O O O Si O Si Si O O O Si O O Si O Si O Si O O O O Si O O Si O Si O O O O Si O O Si O O Si Si O O Si Si O Si Si O O O Hf O Hf O Hf Hf Hf Hf Hf O O O O O Hf O O O O O O O Hf O Hf O Hf O Hf O O Hf O Hf O Hf O O O Hf O O O O Hf O O O O O Hf O Hf Hf O O O Hf O Hf O O O O Hf O Hf O O O O O Mo Tm O O O Tm O Mo O O O Tm O Mo O O O Tm O O O Mo O O O", "tags": "01110110011110011111010011011001010100000110011000001100011110110000110111122212122222121112121122212221112212111122212212121121121111112222212111111111111111111111111111", "positions_angstrom": [[8.967, 6.445, 8.33], [8.958, 9.169, 14.792], [8.819, 4.316, 11.855], [4.706, 6.898, 9.803], [9.405, 0.626, 8.216], [7.548, 3.259, 11.784], [9.112, 4.907, 10.39], [9.169, 3.607, 6.461], [5.308, 5.463, 5.502], [6.078, 0.76, 11.45], [7.841, 9.389, 11.986], [6.888, 8.18, 11.571], [3.27, 7.645, 11.957], [7.286, 8.563, 8.093], [1.901, 3.538, 7.743], [1.794, 0.404, 11.592], [8.802, 0.818, 10.745], [2.044, 4.335, 9.146], [9.785, 0.006, 9.695], [3.159, 9.238, 9.85], [4.008, 9.13, 7.582], [3.633, 4.682, 9.257], [6.119, 5.39, 7.935], [0.86, 5.498, 9.003], [5.48, 8.829, 11.09], [7.594, 0.997, 13.435], [3.455, 10.267, 8.578], [5.767, 5.043, 12.401], [4.094, 8.13, 10.648], [6.698, 5.622, 6.383], [3.082, 10.198, 5.42], [0.824, 0.146, 10.266], [2.336, 0.606, 7.754], [7.701, 0.497, 11.917], [7.866, 4.524, 6.036], [10.233, 3.752, 12.351], [9.377, 0.523, 6.589], [7.292, 7.122, 6.027], [1.704, 3.716, 6.14], [3.676, 7.601, 5.287], [1.979, 0.696, 6.159], [1.127, 1.667, 12.311], [6.609, 7.389, 12.956], [3.804, 6.419, 7.467], [4.608, 0.813, 9.101], [1.252, 3.265, 12.03], [5.061, 2.937, 10.801], [8.884, 2.026, 6.136], [8.414, 7.812, 9.004], [9.402, 3.874, 8.046], [4.685, 5.792, 8.658], [0.396, 0.261, 6.011], [1.61, 3.46, 10.431], [2.356, 3.918, 12.964], [2.661, 4.949, 5.577], [9.754, 5.168, 8.951], [0.123, 4.007, 5.778], [8.327, 5.45, 12.895], [5.928, 3.469, 12.08], [2.318, 7.775, 14.531], [7.613, 7.364, 10.37], [7.172, 8.71, 6.459], [6.824, 5.858, 13.376], [3.384, 0.905, 11.379], [8.358, 9.813, 6.09], [4.127, 9.036, 5.966], [3.829, 6.07, 5.884], [2.122, 2.226, 5.583], [2.946, 8.622, 13.252], [4.769, 1.343, 10.631], [5.762, 9.239, 5.794], [9.535, 8.897, 9.469], [8.99, 9.808, 19.029], [7.476, 3.318, 19.197], [1.606, 1.99, 19.723], [3.823, 9.444, 23.178], [0.321, 5.562, 24.658], [2.07, 1.607, 24.282], [3.861, 8.181, 18.433], [7.318, 4.2, 23.188], [5.595, 5.761, 20.496], [2.071, 6.859, 24.286], [9.061, 5.61, 22.707], [7.323, 8.007, 24.713], [9.058, 0.359, 22.695], [0.32, 8.005, 24.709], [3.858, 9.679, 21.137], [0.32, 4.196, 23.184], [0.56, 7.058, 20.547], [6.004, 6.81, 18.703], [7.287, 9.672, 21.0], [5.573, 8.329, 22.898], [7.084, 1.65, 20.408], [2.07, 5.609, 22.703], [4.059, 7.023, 16.864], [0.29, 8.55, 19.102], [7.318, 2.754, 24.711], [7.32, 9.445, 23.179], [9.067, 3.083, 22.895], [9.113, 5.987, 20.591], [9.07, 8.329, 22.895], [0.319, 9.444, 23.18], [7.315, 0.312, 24.653], [0.342, 4.494, 21.049], [7.321, 8.337, 19.263], [9.31, 2.127, 19.457], [9.066, 1.609, 24.281], [5.569, 3.083, 22.897], [2.222, 0.302, 20.625], [5.572, 5.611, 22.705], [5.408, 2.723, 13.446], [5.499, 9.351, 19.099], [0.336, 3.467, 19.251], [5.398, 4.263, 19.065], [3.822, 0.31, 24.652], [2.072, 3.08, 22.892], [0.321, 2.753, 24.704], [8.854, 0.526, 20.575], [5.568, 0.36, 22.693], [3.821, 8.004, 24.709], [7.265, 4.462, 20.964], [2.071, 8.33, 22.894], [7.304, 6.991, 20.845], [5.572, 6.858, 24.291], [6.042, 1.077, 15.925], [3.693, 3.046, 19.304], [5.568, 1.605, 24.282], [4.817, 3.733, 16.036], [3.814, 4.472, 21.069], [0.312, 0.312, 24.651], [5.47, 0.37, 20.464], [3.883, 1.664, 20.737], [2.168, 5.794, 20.613], [7.269, 3.692, 17.279], [2.146, 4.519, 19.053], [0.276, 9.94, 20.923], [7.317, 5.563, 24.669], [9.069, 6.86, 24.291], [3.817, 2.752, 24.711], [3.821, 4.196, 23.185], [2.068, 0.357, 22.699], [2.187, 9.438, 19.147], [3.82, 5.562, 24.66], [9.075, 4.633, 19.152], [3.894, 9.97, 17.131], [8.945, 9.587, 16.407], [3.06, 3.358, 14.824], [8.948, 3.382, 14.864], [3.678, 1.284, 15.097], [3.053, 2.29, 17.429], [6.738, 3.12, 15.295], [1.827, 9.66, 12.625], [1.847, 6.789, 16.071], [9.107, 7.309, 19.033], [9.109, 1.008, 16.428], [0.074, 3.49, 17.219], [5.626, 5.49, 16.917], [7.548, 8.735, 17.111], [4.358, 1.12, 16.805], [1.027, 2.209, 15.022], [1.764, 7.339, 17.917], [6.609, 5.462, 14.928], [5.443, 0.541, 13.821], [5.156, 1.571, 18.558], [0.187, 6.662, 15.847], [0.016, 9.072, 17.054], [10.05, 2.499, 15.855], [4.264, 9.368, 13.721], [3.766, 6.928, 20.113], [2.321, 5.12, 15.877]]}, "structure_after_r2SCAN": {"cell_angstrom": [10.5, 10.5, 30.0], "elements": "O O Si O O O O Si O O O Si O O O Si O Si Si O O O O O O O Si O Si Si O O O Si O O Si O Si O Si O O O O Si O O Si O Si O O O O Si O O Si O O Si Si O O Si Si O Si Si O O O Hf O Hf O Hf Hf Hf Hf Hf O O O O O Hf O O O O O O O Hf O Hf O Hf O Hf O O Hf O Hf O Hf O O O Hf O O O O Hf O O O O O Hf O Hf Hf O O O Hf O Hf O O O O Hf O Hf O O O O O Mo Tm O O O Tm O Mo O O O Tm O Mo O O O Tm O O O Mo O O O", "tags": "01110110011110011111010011011001010100000110011000001100011110110000110111122212122222121112121122212221112212111122212212121121121111112222212111111111111111111111111111", "positions_angstrom": [[8.967, 6.445, 8.33], [9.283, 9.217, 14.498], [8.839, 4.326, 11.818], [4.753, 6.931, 9.77], [9.405, 0.626, 8.216], [7.555, 3.281, 11.738], [9.085, 4.94, 10.368], [9.169, 3.607, 6.461], [5.308, 5.463, 5.502], [6.13, 0.821, 11.398], [7.796, 9.47, 12.044], [6.891, 8.244, 11.572], [3.286, 7.612, 11.913], [7.286, 8.563, 8.093], [1.901, 3.538, 7.743], [1.836, 0.397, 11.556], [8.862, 0.822, 10.739], [2.038, 4.337, 9.129], [9.82, 0.001, 9.675], [3.163, 9.247, 9.853], [4.008, 9.13, 7.582], [3.614, 4.716, 9.279], [6.119, 5.39, 7.935], [0.86, 5.498, 9.003], [5.477, 8.876, 11.082], [7.634, 1.152, 13.394], [3.455, 10.267, 8.578], [5.798, 5.111, 12.202], [4.113, 8.136, 10.624], [6.698, 5.622, 6.383], [3.082, 10.198, 5.42], [0.865, 0.137, 10.23], [2.336, 0.606, 7.754], [7.743, 0.58, 11.899], [7.866, 4.524, 6.036], [10.245, 3.725, 12.262], [9.377, 0.523, 6.589], [7.292, 7.122, 6.027], [1.704, 3.716, 6.14], [3.676, 7.601, 5.287], [1.979, 0.696, 6.159], [1.174, 1.666, 12.261], [6.622, 7.419, 12.938], [3.804, 6.419, 7.467], [4.608, 0.813, 9.101], [1.265, 3.258, 11.931], [5.081, 2.963, 10.682], [8.884, 2.026, 6.136], [8.414, 7.812, 9.004], [9.402, 3.874, 8.046], [4.685, 5.792, 8.658], [0.396, 0.261, 6.011], [1.577, 3.371, 10.328], [2.392, 4.002, 12.757], [2.661, 4.949, 5.577], [9.754, 5.168, 8.951], [0.123, 4.007, 5.778], [8.355, 5.475, 12.838], [5.93, 3.523, 11.952], [2.292, 7.754, 14.456], [7.626, 7.422, 10.39], [7.172, 8.71, 6.459], [6.832, 5.866, 13.249], [3.453, 0.905, 11.411], [8.358, 9.813, 6.09], [4.127, 9.036, 5.966], [3.829, 6.07, 5.884], [2.122, 2.226, 5.583], [2.95, 8.59, 13.197], [4.799, 1.365, 10.6], [5.762, 9.239, 5.794], [9.548, 8.897, 9.456], [9.231, 9.902, 18.69], [7.713, 3.381, 18.939], [1.799, 2.134, 19.578], [4.038, 9.572, 22.877], [0.537, 5.691, 24.357], [2.285, 1.736, 23.98], [4.043, 8.337, 18.206], [7.534, 4.328, 22.887], [5.816, 5.872, 20.2], [2.287, 6.988, 23.985], [9.276, 5.739, 22.405], [7.538, 8.136, 24.412], [9.274, 0.488, 22.394], [0.536, 8.134, 24.408], [4.077, 9.775, 20.824], [0.536, 4.325, 22.882], [0.744, 7.171, 20.329], [6.253, 6.85, 18.38], [7.522, 9.765, 20.688], [5.789, 8.458, 22.596], [7.319, 1.732, 20.141], [2.285, 5.738, 22.402], [4.197, 7.122, 16.674], [0.502, 8.619, 18.856], [7.534, 2.883, 24.409], [7.536, 9.574, 22.877], [9.283, 3.212, 22.593], [9.316, 6.08, 20.302], [9.285, 8.458, 22.593], [0.535, 9.573, 22.878], [7.53, 0.441, 24.351], [0.555, 4.621, 20.76], [7.538, 8.406, 18.928], [9.544, 2.216, 19.189], [9.282, 1.738, 23.979], [5.784, 3.212, 22.596], [2.431, 0.411, 20.345], [5.787, 5.74, 22.403], [5.371, 2.797, 13.313], [5.738, 9.429, 18.816], [0.555, 3.574, 18.99], [5.606, 4.344, 18.791], [4.037, 0.438, 24.35], [2.288, 3.209, 22.59], [0.536, 2.882, 24.402], [9.084, 0.594, 20.261], [5.783, 0.489, 22.392], [4.036, 8.133, 24.407], [7.481, 4.572, 20.686], [2.286, 8.459, 22.593], [7.506, 7.104, 20.544], [5.788, 6.987, 23.99], [6.157, 1.036, 15.706], [3.896, 3.13, 19.079], [5.784, 1.734, 23.98], [5.014, 3.47, 15.984], [4.015, 4.585, 20.776], [0.528, 0.441, 24.35], [5.698, 0.471, 20.164], [4.1, 1.755, 20.499], [2.383, 5.934, 20.288], [7.513, 3.612, 17.023], [2.366, 4.623, 18.769], [0.484, 10.032, 20.644], [7.533, 5.692, 24.367], [9.285, 6.989, 23.989], [4.033, 2.881, 24.409], [4.036, 4.325, 22.884], [2.283, 0.486, 22.397], [2.369, 9.559, 18.855], [4.036, 5.691, 24.359], [9.282, 4.723, 18.87], [4.084, 10.074, 16.936], [9.246, 9.612, 16.12], [3.346, 3.38, 14.504], [9.15, 3.43, 14.668], [3.747, 1.287, 14.887], [3.134, 2.29, 17.311], [6.975, 2.979, 15.062], [1.852, 9.651, 12.582], [2.081, 6.721, 15.998], [9.33, 7.388, 18.751], [9.435, 1.03, 16.17], [0.315, 3.59, 16.976], [5.65, 5.429, 16.713], [7.812, 8.795, 16.781], [4.489, 1.251, 16.602], [1.278, 2.367, 14.784], [1.993, 7.318, 17.853], [6.56, 5.351, 14.746], [5.413, 0.495, 13.689], [5.359, 1.656, 18.334], [0.446, 6.345, 15.919], [0.28, 8.981, 16.763], [10.302, 2.581, 15.632], [4.277, 9.294, 13.692], [4.023, 7.047, 19.877], [2.793, 5.146, 15.681]]}, "notes_on_the_results": {"known_limit": "Where our DFT code holds a lanthanide's 4f shell in the core, it uses pslibrary's PAW files with an added f projector. That projector was set by agreement with VASP, so a repeat in VASP isn't wholly independent. "}, "run_times": ["melt and quench of 2 cells with the learned potential PET-MAD, 64 runs (170 atoms): 2,460 to 6,256 s each on 4 vCPUs (AMD EPYC, Intel Xeon).", "r²SCAN relaxation in our DFT code, 127 runs (170 atoms): 142 to 1,276 s each on 16 vCPUs (AMD EPYC, Intel Xeon).", "HSE06 single point in our DFT code, 4 runs (170 atoms): 620 to 1,234 s each on 16 vCPUs (AMD EPYC, Intel Xeon)."]}